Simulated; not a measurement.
{"formula": "Ce6Mg23Sn", "space_group": "Fm-3m", "property": "orbital make-up of the electronic states", "method": {"name": "r²SCAN, with Löwdin's projections of the states", "program": "our DFT code", "known_error": "In our tests on 61 crystals, our DFT code and VASP agreed within 0.05 eV on a centre and 1 point on a share nine times in ten, but another choice of orbitals often changes a share by 10 to 60% of itself, and typically moves a centre by 0.1 eV, or by 0.3 for an early metal's d and 0.7 for a metal's p."}, "notes": ["Our DFT code projects the states on free atoms' orbitals, made orthogonal by Löwdin's method, and our own script averages over energy, so counts and shares are approximate.", "A shell's centre is the mean energy of the middle 80% of its filled states, over all its element's atoms, and its marks are the means around their 10% and 90% points. Its count includes its share of the bonds, so a formally empty shell has one too.", "Energies are from the Fermi level, and states are counted down to −12 eV, or −17 for Ce 5d, Sn 5s and Sn 5p. A shell may have gaps between its marks, so its centre is a mean and needn't be a level. Weight in a distant band can pull a mark far out, and the centre too.", "Densities of states are of both spins, and are converged to about 5%, except beside narrow peaks and in dips. Those at the Fermi level are averaged over about 0.1 eV, so beside a steep edge they take in its tail.", "The d shell of Ce is wide enough to take in part of the neighbours' states, so its weight in the filled states and at the Fermi level can be too high.", "These states are calculated without spin–orbit coupling, which would split Ce 4f and Sn 5p.", "The remaining notes are on the crystal's structure and ground state.", "r²SCAN leaves the 4f electron of trivalent Ce at the Fermi level, which can make an insulator a metal. A partly filled 4f shell has several states in r²SCAN, and a calculation can end in one that is up to 0.1 eV per atom above the lowest.", "r²SCAN can give a metal moments that are too large, or that the real one lacks, and can choose the wrong order."], "caution": "Some of these results are doubtful; see the notes after them.", "structure": {"cell": {"a": 14.632}, "sites": [["Ce", "24e", 0.2837, 0, 0], ["Mg", "4a", 0, 0, 0], ["Mg", "24d", 0, 0.25, 0.25], ["Mg", "32f", 0.1234, 0.1234, 0.1234], ["Mg", "32f", 0.33, 0.33, 0.33], ["Sn", "4b", 0.5, 0.5, 0.5]], "relaxed_in": "r²SCAN", "starting_structure": "a measured one from the Crystallography Open Database"}, "values": {"filled_shells": {"Ce 5d": {"electrons_per_atom": 2.8, "centre_eV": -1.21, "lower_mark_eV": -3.3, "upper_mark_eV": -0.2}, "Ce 4f": {"electrons_per_atom": 1.1, "centre_eV": -0.49, "lower_mark_eV": -0.8, "upper_mark_eV": -0.3}, "Sn 5s": {"electrons_per_atom": 1.4, "centre_eV": -6.8, "lower_mark_eV": -6.9, "upper_mark_eV": -5.0}, "Sn 5p": {"electrons_per_atom": 3.0, "centre_eV": -1.4, "lower_mark_eV": -2.4, "upper_mark_eV": -0.6}}, "states_at_the_fermi_level_per_eV_per_atom": 0.72, "mean_states_per_eV_per_atom_in_ranges_from_the_fermi_level": {"−1.5 to 0 eV": 0.76, "−0.3 to 0 eV": 0.68, "0 to 0.3 eV": 0.6, "0 to 1.5 eV": 1.64}, "shares_at_the_fermi_level_percent": {"Ce 5d": 41, "Ce 4f": 11, "Sn 5p": 1, "the rest": 48}, "states_at_the_fermi_level_per_eV_per_atom_of_its_element": {"Ce 5d": 1.47, "Ce 4f": 0.38, "Sn 5s": 0.011, "Sn 5p": 0.18}}, "ground_state": {"method": "r²SCAN", "program": "our DFT code", "energy_above_hull_meV_per_atom": 0, "magnetic_order": "ferrimagnetic", "kind_of_order_is_decided_in_this_method": false}, "notes_on_the_results": {"notes": ["Within 1.5 eV of the Fermi level the density of states, per eV and atom and averaged over about 0.1 eV, is highest (4.93) at the upper end of that range. Within 1.5 eV of the Fermi level it is lowest (0.45) at −1.30 eV.", "The rest of the states lies in shells that aren't named, such as most elements' outer s, or in no orbital, as between the atoms. At the Fermi level it is so large that the named shells are a poor description. Most metals' empty p shells aren't projected on, so their neighbours' counts and shares take in part of that weight.", "The remaining notes are on the crystal's structure and ground state.", "The magnetic order is undecided, since the lowest states are too close to rank with confidence.", "A further run with spin–orbit coupling ended with markedly other moments than the ground state's, which may or may not be the coupling's doing."]}, "run_times": {"this_property": ["Our DFT code, r²SCAN single point with density of states, with its SCF unconverged (30 atoms, 5×5×5 k-mesh, 8×8×8 k-mesh for the density of states, spin-polarised): 18 min on 16 vCPUs (AMD EPYC).", "Our DFT code, r²SCAN single point with density of states (30 atoms, 5×5×5 k-mesh, 8×8×8 k-mesh for the density of states, spin-polarised): 19 min on 32 vCPUs (AMD EPYC).", "Together these used 15 vCPU-hours."]}}